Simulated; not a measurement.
{"formula": "Y3Co2Pt", "space_group": "P4/mmm", "property": "relaxed structure and formation energy", "method": {"name": "r²SCAN", "program": "our DFT code", "known_error": "On magnetic metals in our tests, it missed measured formation enthalpies by 0.08 eV per atom and volumes by 2% on average. Its competing phases and elements may have used any of our builds. Put on one zero, their energies agreed within 0.13 meV per atom in nine of ten, but about one magnetic run in fifty ended in another state."}, "notes": ["A learned potential took the relaxation's first steps, and DFT finished it. No distortion of lower symmetry was looked for, except any that an order of spins or orbitals brings, so the crystal may be unstable against one.", "The values with spin–orbit coupling rest on a further run, with no atom moved and the spins started along c. All the others leave it out. In our tests on six compounds, our DFT code and VASP differed by 0.01 eV per atom on average in the coupling's effect on the formation energy.", "The hull is built from a list of measured and predicted phases of these elements, in the same method. Most of those were relaxed by a learned potential and then loosely by DFT, which in a few left the potential's cell as it was.", "In our tests the cohesive energies of 22 transition metals missed by 0.4 eV per atom on average, and a compound carries its elements' errors in proportion.", "The states at the Fermi level are averaged over about 0.1 eV.", "A label such as Y1 counts that element's sites, in the structure's order.", "The formation energy is relative to hcp Y (ferromagnetic in r²SCAN, unlike the real metal; the moments lower that metal by about 40 meV per Y atom), ferromagnetic fcc Co (lower in r²SCAN than its usual form) and fcc Pt.", "Our list of phases has no other structure of this formula, so none was compared.", "r²SCAN puts the magnetic metals Cr, Fe and Co too low in energy beside many of their compounds, so one that has been made can seem unstable, most of all where that element is among its competing phases. In our tests, the formation energies of CoSb, Co₂P, Zr₂Co, HfCo₂, FeGe, FeSi and Cr₃Si lay about 0.1 to 0.2 eV per atom above measured ones, but those of Pt's alloys with Cr or Fe (CrPt₃, FePt, FePt₃ and Fe₃Pt) lay about as far below.", "r²SCAN can give a metal moments that are too large, or that the real one lacks, and can choose the wrong order."], "structure": {"cell": {"a": 3.436, "c": 10.193}, "sites": [["Y", "1a", 0, 0, 0], ["Y", "2g", 0, 0, 0.3289], ["Pt", "1d", 0.5, 0.5, 0.5], ["Co", "2h", 0.5, 0.5, 0.1686]], "relaxed_in": "r²SCAN", "before_relaxation": {"source": "a guess, made by putting other elements into a known structure and scaling its cell", "space_group": "P4/mmm", "cell": {"a": 3.343, "c": 10.516}, "sites": [["Y", "1a", 0, 0, 0], ["Y", "2g", 0, 0, 0.3353], ["Pt", "1d", 0.5, 0.5, 0.5], ["Co", "2h", 0.5, 0.5, 0.169]]}}, "values": {"formation_energy_eV_per_atom": -0.51, "energy_above_hull_meV_per_atom": 56, "cohesive_energy_eV_per_atom": 5.09, "band_gap_eV": 0.0, "states_at_fermi_level_per_eV_per_atom": 0.39, "unenhanced_sommerfeld_coefficient_mJ_per_K2_per_mol_of_atoms": 0.91, "density_g_per_cm3": 8.0, "volume_Å3_per_atom": 20.06, "magnetic_order": "ferromagnetic", "kind_of_order_is_decided_in_this_method": true, "net_moment_μB_per_formula_unit": 1.13, "formation_energy_with_spin_orbit_eV_per_atom": -0.498, "band_gap_with_spin_orbit_eV": 0.0, "states_at_fermi_level_with_spin_orbit_per_eV_per_atom": 0.37, "dimensions_of_bonding": 3, "is_polar": false, "nearest_neighbours_Å": {"Y–Co": 2.93, "Y–Pt": 2.99}, "neighbours": {"Y1": "8 Co at 2.98 Å and 6 Y (2 at 3.35 and 4 at 3.44 Å)", "Y2": "4 Co at 2.93 Å, 4 Pt at 2.99 Å and 6 Y (1 at 3.35, 4 at 3.44 and 1 at 3.49 Å)", "Pt": "8 Y at 2.99 Å, 2 Co at 3.38 Å and 4 Pt at 3.44 Å", "Co": "8 Y (4 at 2.93 and 4 at 2.98 Å) and 1 Pt at 3.38 Å"}, "shortest_distances_of_other_pairs_Å": {"Co–Co": 3.44}, "lowest_mixture_of_other_formulas": [{"formula": "Y2Pt", "space_group": "Pnma", "share_of_atoms": 0.5, "formation_energy_eV_per_atom": -0.998, "structure_is_from": "the Materials Project"}, {"formula": "Y3Co8", "space_group": "Im-3m", "share_of_atoms": 0.367, "formation_energy_eV_per_atom": -0.14, "structure_is_by_analogy": true}, {"formula": "YCo", "space_group": "R-3m", "share_of_atoms": 0.133, "formation_energy_eV_per_atom": -0.116, "structure_is_from": "the Materials Project"}], "energy_above_that_mixture_meV_per_atom": 56}, "run_times": {"relaxation_and_ground_state": ["The learned potential PET-OMat, first guess at the structure, which DFT may not use (6 atoms): 9 s on 4 vCPUs (AMD EPYC).", "Our DFT code, r²SCAN single point, 13 runs: from 9 s (6 atoms, 100 k-points, spin-polarised) to 31 s (12 atoms, 196 k-points, spin-polarised, light settings) on 4 vCPUs (AMD EPYC), summing to 4.5 min.", "Our DFT code, r²SCAN single point, 6 runs (spin-polarised): from 10 s (12 atoms, 192 k-points, light settings) to 31 s (24 atoms, 96 k-points, light settings) on 16 vCPUs (AMD EPYC), summing to 96 s.", "Our DFT code, r²SCAN relaxation, 4 runs (spin-polarised): from 10 s (6 atoms, 324 k-points, 6 steps) to 23 s (12 atoms, 168 k-points, 5 steps) on 16 vCPUs (AMD EPYC), summing to 65 s.", "Our DFT code, r²SCAN single point (6 atoms, 384 k-points, spin-polarised, light settings): 24 s on 4 vCPUs (AMD EPYC).", "Our DFT code, r²SCAN single point with band energies (6 atoms, 726 k-points, bands at 196 k-points, spin-polarised): 12 s on 16 vCPUs (AMD EPYC).", "Our DFT code, r²SCAN single point with density of states (6 atoms, 144 k-points, 1,152-point k-mesh for the density of states, spin-polarised): 21 s on 4 vCPUs (AMD EPYC).", "Our DFT code, r²SCAN+SOC single point with density of states (6 atoms, 144 k-points, 1,152-point k-mesh for the density of states): 18 s on 16 vCPUs (AMD EPYC).", "Together these used 72 vCPU-minutes."]}}